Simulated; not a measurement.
{"title": "The residual resistivity of Rh (fcc) with O between the sites, 5.8 for each 100 of all its sites", "composition, at.%": {"Rh": 94.5, "O": 5.5}, "the perfect crystal": "Rh (fcc), Fm-3m (225)", "series": ["The residual resistivity of Rh (fcc) with O between the sites", "The residual resistivity of Rh (fcc) with defects, about 6 for each 100 of all the crystal's sites", "The residual resistivity of conductors with O between the sites, about 6 for each 100 of all the crystal's sites"], "method": "The Kubo–Greenwood formula, summed by our own script on the levels and velocities of plane-wave PAW DFT in VASP 6.6.1, in r²SCAN, PBEsol and LDA, all on structures that PBEsol relaxed at 520 eV on 2×2×2 k-points. Each method has one self-consistent run on each cell, on 8 other inequivalent k-points, at 400 eV, with a Gaussian smearing of 0.1 eV and the PBE PAW datasets O and Rh. The runs have no spin, and no moments were tried. A periodic cell conducts perfectly by itself, so each one's conductivity, as a mean over directions, was summed with an added scattering rate η of 0.1 to 0.5 eV (a Lorentzian's half width), and fitted to 1/(ρ + aη) + cη. The result is the cells' mean ρ, and the extrapolation is our own. The atoms are at rest, so it leaves out phonons, as well as grain boundaries, surfaces, spin–orbit coupling and localisation beyond the cell.", "structures found by": "Three supercells of different shapes each had 208 Rh sites. In each, 12 O atoms were put at random, but at least 2.45 Å apart, on images of one place. That place is the lowest that the learned potential PET-MAD found for a lone one, by relaxing it from 3 holes and points between neighbours. Each cell was shaken and relaxed on PET-MAD, and PBEsol then relaxed its atoms and its cell. The disorder is frozen in, and wasn't annealed. We didn't calculate whether the crystal would hold so much, or would hold it in this form, so a real film may instead have other defects, clusters or a second phase.", "our tests": "We compared about 680 of our results with about 3 defects for each 100 sites, in PBEsol, with the dilute limit by another method and program, which they needn't match exactly. In hosts with ample carriers, about 530 defects with no spin gave a median of 0.99 times that limit, with four fifths between 0.78 and 1.22 times, and all between 0.3 and 2.5. Another 70 weak scatterers, whose limit is under 5 µΩ·cm, gave 0.8 to 2.3 times, and 34 that were run with spin 0.2 to 1.9. In semimetals and other hosts with few carriers, 46 gave 0.1 to 3.3 times. That leaves out the cases that we call unresolved and ten whose guests lay in another place, and no larger amount was compared. The functionals share these errors, so their spread is no bound on them.", "lab check": "This method narrowly passed its lab check on crystals. r²SCAN (or PBEsol, for three with moments) was off by a factor of 1.32 on average, where our limit for passing is 1.35, against the measured residual resistivities of 21 crystals with 2 to 26% of vacancies or solutes. It gave 0.6 to 1.3 times the measured value, but 3.5 times for one nitride whose perfect crystal is unstable. It put in the right order all ten pairs that differ only in amount, and whose measured values differ by over 20%. None had interstitials or exchanged atoms, and none was of NiAl, TiN, Ru, Mo, Rh or Ir.", "results": {"r²SCAN": {"the residual resistivity, in µΩ·cm": 21.9, "the same from each cell alone, µΩ·cm": [22.3, 21.0, 22.5], "the same from η of 0.2 to 0.6 eV, µΩ·cm": 22.5, "the same for the perfect crystal, which should give zero, µΩ·cm": 0.3, "states at the Fermi level, per eV and atom": 1.2, "the perfect crystal's states there": 1.1}, "PBEsol": {"the residual resistivity, in µΩ·cm": 22.2, "the same from each cell alone, µΩ·cm": [22.5, 21.3, 22.7], "the same from η of 0.2 to 0.6 eV, µΩ·cm": 22.8, "the same for the perfect crystal, which should give zero, µΩ·cm": 0.3, "states at the Fermi level, per eV and atom": 1.3, "the perfect crystal's states there": 1.2}, "LDA": {"the residual resistivity, in µΩ·cm": 22.1, "the same from each cell alone, µΩ·cm": [22.4, 21.3, 22.6], "the same from η of 0.2 to 0.6 eV, µΩ·cm": 22.7, "the same for the perfect crystal, which should give zero, µΩ·cm": 0.3, "states at the Fermi level, per eV and atom": 1.3, "the perfect crystal's states there": 1.2}}, "the methods' range, as % of their mean": 1, "the resistivity over the number of defects for each 100 of all the sites, µΩ·cm": {"r²SCAN": 3.8, "PBEsol": 3.8, "LDA": 3.8}, "each element's rough share of the states at the Fermi level within the atoms' spheres, in r²SCAN, %": {"Rh": 100, "O": 0}, "the relaxed cells, in PBEsol": {"density, g/cm³": 12.2, "the perfect crystal's density, g/cm³": 12.7, "swelling over the perfect crystal with as many sites, % by volume (unsure by 0.5 points or more)": 4.8, "a guest's mean number of host atoms within 1.25 times its distance from the second nearest": {"Rh": 4.0}, "the largest principal strain of any cell against the perfect crystal, at equal volumes, % (unsure by up to 2 points)": 0.2, "rms move of the atoms from their sites, Å": 0.14, "shortest and typical distance from an atom of the first element to the nearest of the second, Å": {"O–O": [2.64, 3.92], "O–Rh": [1.88, 1.91], "Rh–Rh": [2.42, 2.56]}}, "the first cell": {"vectors, Å": [[3.849, -9.553, 9.573], [3.838, -7.668, -11.509], [13.443, 5.734, 0.014]], "atoms, Å": [["O", 8.67, -4.74, 0.94], ["O", 10.57, 0.96, -0.94], ["O", 8.69, -8.64, -6.74], ["O", 6.71, -12.41, -4.83], ["O", 6.73, -4.8, -8.6], ["O", 8.67, -2.86, -0.95], ["O", 8.66, -10.52, -4.89], ["O", 4.79, -8.61, -0.99], ["O", 12.51, -6.68, 2.87], ["O", 4.78, -4.81, -0.95], ["O", 16.31, -10.51, -0.93], ["O", 16.37, -2.86, 6.7], ["Rh", 17.22, -3.84, -9.61], ["Rh", 17.19, -5.73, -7.71], ["Rh", 17.2, -7.65, -5.78], ["Rh", 15.33, -11.51, -3.85], ["Rh", 17.23, -9.61, -3.82], ["Rh", 19.03, -7.8, -3.7], ["Rh", 15.29, -13.4, -1.93], ["Rh", 17.36, -11.69, -2.01], ["Rh", 19.17, -9.61, -1.88], ["Rh", 11.48, -5.75, -9.54], ["Rh", 13.42, -3.83, -9.52], ["Rh", 15.34, -1.94, -9.57], ["Rh", 5.94, -2.09, 3.65], ["Rh", 11.55, -7.66, -7.68], ["Rh", 13.43, -5.75, -7.65], ["Rh", 15.32, -3.84, -7.67], ["Rh", 5.96, -3.99, 5.56], ["Rh", 11.57, -9.58, -5.78], ["Rh", 13.44, -7.65, -5.76], ["Rh", 15.32, -5.73, -5.77], ["Rh", 17.19, -3.82, -5.76], ["Rh", 9.65, -13.33, -3.82], ["Rh", 11.56, -11.48, -3.86], ["Rh", 13.42, -9.57, -3.88], ["Rh", 15.34, -7.64, -3.88], ["Rh", 17.22, -5.78, -3.86], ["Rh", 9.61, -15.27, -1.91], ["Rh", 11.55, -13.38, -1.94], ["Rh", 13.43, -11.5, -1.94], ["Rh", 15.22, -9.44, -2.08], ["Rh", 17.25, -7.66, -1.89], ["Rh", 15.2, -11.65, 0.15], ["Rh", 17.44, -9.42, 0.17], ["Rh", 19.23, -7.62, 0.05], ["Rh", 5.69, -7.64, -9.63], ["Rh", 7.82, -5.89, -9.76], ["Rh", 9.56, -3.89, -9.59], ["Rh", 5.63, -9.52, -7.77], ["Rh", 7.51, -7.52, -7.81], ["Rh", 9.6, -5.77, -7.65], ["Rh", 11.51, -3.88, -7.62], ["Rh", 13.44, -1.93, -7.64], ["Rh", 15.39, 0.0, -7.61], ["Rh", 5.51, -11.37, -5.93], ["Rh", 7.25, -9.53, -5.79], ["Rh", 9.8, -7.52, -5.64], ["Rh", 11.59, -5.72, -5.73], ["Rh", 13.45, -3.82, -5.77], ["Rh", 15.32, -1.91, -5.75], ["Rh", 7.69, -11.44, -3.46], ["Rh", 9.8, -9.45, -3.74], ["Rh", 11.61, -7.63, -3.82], ["Rh", 13.47, -5.73, -3.85], ["Rh", 15.3, -3.84, -3.87], ["Rh", 7.62, -13.4, -1.84], ["Rh", 9.7, -11.43, -1.9], ["Rh", 11.58, -9.57, -1.9], ["Rh", 13.44, -7.64, -1.92], ["Rh", 15.33, -5.8, -1.92], ["Rh", 17.09, -3.99, -2.04], ["Rh", 7.64, -15.33, 0.0], ["Rh", 9.49, -13.25, -0.15], ["Rh", 11.58, -11.48, 0.01], ["Rh", 13.48, -9.61, -0.03], ["Rh", 15.39, -7.66, -0.02], ["Rh", 17.26, -5.77, 0.03], ["Rh", 13.46, -11.44, 1.98], ["Rh", 15.42, -9.59, 1.92], ["Rh", 17.3, -7.62, 1.96], ["Rh", 3.75, -7.68, -7.67], ["Rh", 5.55, -5.87, -7.52], ["Rh", 7.84, -3.7, -7.5], ["Rh", 5.61, -7.64, -5.7], ["Rh", 7.7, -5.75, -5.75], ["Rh", 9.66, -3.84, -5.72], ["Rh", 11.55, -1.92, -5.75], ["Rh", 13.43, 0.0, -5.75], ["Rh", 5.69, -9.6, -3.76], ["Rh", 7.71, -7.67, -3.91], ["Rh", 9.65, -5.74, -3.85], ["Rh", 11.59, -3.83, -3.87], ["Rh", 13.43, -1.92, -3.84], ["Rh", 15.3, -0.02, -3.84], ["Rh", 5.69, -11.49, -1.85], ["Rh", 7.72, -9.5, -1.86], ["Rh", 9.64, -7.66, -1.94], ["Rh", 11.61, -5.76, -1.96], ["Rh", 13.47, -3.83, -1.92], ["Rh", 15.31, -1.96, -1.92], ["Rh", 7.71, -11.46, 0.01], ["Rh", 9.66, -9.56, 0.01], ["Rh", 11.58, -7.69, -0.02], ["Rh", 13.47, -5.75, -0.01], ["Rh", 15.35, -3.86, 0.03], ["Rh", 7.69, -13.37, 1.91], ["Rh", 9.62, -11.47, 1.9], ["Rh", 11.54, -9.58, 1.91], ["Rh", 13.6, -7.81, 1.78], ["Rh", 15.37, -5.74, 1.93], ["Rh", 17.28, -3.86, 1.93], ["Rh", 13.47, -9.56, 3.84], ["Rh", 15.38, -7.65, 3.84], ["Rh", 17.31, -5.76, 3.8], ["Rh", 3.77, -5.73, -5.7], ["Rh", 5.75, -3.82, -5.76], ["Rh", 7.69, -1.88, -5.73], ["Rh", 3.76, -7.69, -3.87], ["Rh", 5.78, -5.72, -3.91], ["Rh", 7.72, -3.82, -3.9], ["Rh", 9.63, -1.94, -3.88], ["Rh", 11.54, 0.0, -3.84], ["Rh", 13.48, 1.91, -3.87], ["Rh", 5.93, -7.52, -2.08], ["Rh", 7.72, -5.69, -1.95], ["Rh", 9.8, -3.94, -2.07], ["Rh", 11.57, -1.89, -1.94], ["Rh", 13.45, 0.0, -1.91], ["Rh", 5.9, -9.69, 0.15], ["Rh", 7.76, -7.68, 0.02], ["Rh", 9.76, -5.87, -0.19], ["Rh", 11.59, -3.78, -0.05], ["Rh", 13.5, -1.95, 0.01], ["Rh", 15.31, 0.03, 0.03], ["Rh", 5.77, -11.5, 1.93], ["Rh", 7.75, -9.59, 1.93], ["Rh", 9.65, -7.68, 1.91], ["Rh", 11.41, -5.58, 1.76], ["Rh", 13.47, -3.82, 1.93], ["Rh", 15.34, -1.9, 1.98], ["Rh", 7.69, -11.5, 3.81], ["Rh", 9.58, -9.6, 3.82], ["Rh", 11.38, -7.79, 3.95], ["Rh", 13.61, -5.58, 4.0], ["Rh", 15.41, -3.78, 3.83], ["Rh", 13.46, -7.66, 5.72], ["Rh", 15.44, -5.7, 5.73], ["Rh", 17.49, -3.96, 5.6], ["Rh", 15.35, 1.89, -5.74], ["Rh", 3.81, -3.85, -3.88], ["Rh", 5.72, -1.89, -3.91], ["Rh", 7.64, -0.01, -3.86], ["Rh", 3.67, -5.89, -2.07], ["Rh", 5.81, -3.72, -2.16], ["Rh", 7.52, -1.8, -2.09], ["Rh", 9.47, -0.13, -2.08], ["Rh", 11.69, 2.05, -2.06], ["Rh", 13.51, 3.85, -1.9], ["Rh", 3.66, -7.53, 0.14], ["Rh", 5.85, -5.98, 0.17], ["Rh", 7.26, -3.85, -0.06], ["Rh", 9.8, -1.74, 0.14], ["Rh", 11.74, -0.1, 0.17], ["Rh", 13.47, 1.95, 0.01], ["Rh", 5.78, -7.76, 1.97], ["Rh", 7.63, -5.94, 2.07], ["Rh", 9.78, -3.63, 2.05], ["Rh", 11.63, -1.89, 2.0], ["Rh", 13.48, 0.03, 1.98], ["Rh", 5.83, -9.62, 3.8], ["Rh", 7.72, -7.72, 3.87], ["Rh", 9.66, -5.75, 3.84], ["Rh", 11.57, -3.81, 3.89], ["Rh", 13.43, -1.9, 3.85], ["Rh", 15.33, 0.06, 3.83], ["Rh", 5.82, -11.52, 5.73], ["Rh", 7.68, -9.59, 5.75], ["Rh", 9.58, -7.68, 5.77], ["Rh", 11.53, -5.75, 5.77], ["Rh", 13.44, -3.79, 5.8], ["Rh", 15.23, -1.74, 5.63], ["Rh", 11.52, -7.66, 7.64], ["Rh", 13.41, -5.8, 7.63], ["Rh", 15.26, -3.99, 7.78], ["Rh", 1.91, -3.83, -1.92], ["Rh", 3.81, -1.93, -1.93], ["Rh", 5.7, 0.01, -1.92], ["Rh", 3.68, -3.67, 0.15], ["Rh", 5.67, -1.85, 0.01], ["Rh", 7.67, -0.01, -0.01], ["Rh", 9.43, 2.04, 0.16], ["Rh", 11.52, 3.76, 0.03], ["Rh", 3.79, -5.72, 1.96], ["Rh", 5.69, -3.89, 1.93], ["Rh", 7.73, -1.92, 1.84], ["Rh", 9.61, 0.04, 1.96], ["Rh", 11.51, 1.92, 1.93], ["Rh", 3.88, -7.69, 3.79], ["Rh", 5.79, -5.81, 3.79], ["Rh", 7.79, -3.87, 3.78], ["Rh", 9.63, -1.87, 3.87], ["Rh", 11.51, 0.02, 3.85], ["Rh", 5.83, -7.68, 5.74], ["Rh", 7.75, -5.78, 5.74], ["Rh", 9.62, -3.84, 5.74], ["Rh", 11.51, -1.92, 5.78], ["Rh", 5.79, -9.54, 7.66], ["Rh", 7.67, -7.63, 7.66], ["Rh", 9.61, -5.75, 7.65], ["Rh", 1.89, -1.85, -0.01], ["Rh", 3.81, -0.01, -0.04], ["Rh", 5.78, 1.89, -0.04], ["Rh", 1.86, -3.78, 1.94], ["Rh", 3.8, -1.86, 1.95], ["Rh", 5.8, -0.02, 1.9], ["Rh", 3.8, -3.79, 3.84], ["Rh", 4.01, -5.87, 5.6], ["Rh", 4.0, -7.47, 7.8], ["Rh", 21.11, -11.47, -1.92]]}, "run_times": ["relaxations with the learned potential PET-MAD, and not DFT, 5 runs (59 to 220 atoms): 20 to 54 s each on 4 vCPUs (AMD EPYC).", "PBEsol relaxation, in VASP, 4 runs (208 to 220 atoms): 2,397 to 7,621 s each on 32 vCPUs (AMD EPYC, Intel Xeon).", "r²SCAN single point with optical matrix elements, in VASP, 6 runs (208 to 220 atoms): 2,450 to 5,459 s each on 32 vCPUs (AMD EPYC, Intel Xeon).", "PBEsol single point with optical matrix elements, in VASP, 6 runs (208 to 220 atoms): 1,592 to 4,874 s each on 32 vCPUs (AMD EPYC, Intel Xeon).", "LDA single point with optical matrix elements, in VASP, 6 runs (208 to 220 atoms): 1,404 to 5,943 s each on 32 vCPUs (AMD EPYC, Intel Xeon)."]}